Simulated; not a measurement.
{"subject": "Segregation of Ta to the coincidence interface of Mo(110) with TiN(001)", "series": ["Guests at the coincidence interface of Mo(110) with TiN(001), in which the guest changes", "Ta at the interfaces of Mo (bcc), in which the other material or the faces that meet changes"], "method": "Plane-wave PAW r²SCAN, at a cutoff of 510 eV, with no spin–orbit coupling, zero-point energy or entropy. The periodic cell has 150 sites and one guest for every 0.84 nm² of the interface, 8.2 Å from its images. Its size is fixed, and its second interface, whose atoms are held, is 13.4 Å away across the Mo. The learned potential PET-MAD proposed forms at the interface from 26 starts. r²SCAN relaxed 7 of those forms, mostly the likeliest to be lowest. The perfect crystal, in a cell of 128 sites, was searched likewise. The starts had the guest both on sites and in holes, and an atom that it replaces goes to the perfect crystal. A guest beside a vacancy wasn't tried, and a large one may lie lower there. Nor was it tried on the sites of the TiN or inside that, where it may lie lower. Relaxations ran to 0.015 eV/Å, looser than the program's default, on 5 k-points with a Gaussian smearing of 0.25 eV. Each energy is a single point on 30 k-points, at a smearing of 0.15 eV, with a search for lower electronic states, extrapolated to no smearing. In those the program solves a few k-points and interpolates to the rest, which isn't its default, and the search's trials take a coarser mesh. The other cells' meshes are about as dense. The other methods are such single points on r²SCAN's lowest structures, scaled to their own volume of Mo: PBEsol (480 eV, lengths × 0.9932) and RPBE (480 eV, lengths × 1.008). Neighbours are an element's atoms up to 1.25 times as far as its nearest. A segregation energy is a form's energy less that of the guest's lowest form in the perfect crystal, so a negative one means that the interface binds it. Whether the guest would dissolve or precipitate isn't tested.", "known_errors": "In our tests on 6 cases at interfaces, twice the area moved the lowest segregation energy by 0.04 eV on average (8% of the mean size, and at most 0.11 eV), and the change in the work of separation by 0.07 eV on average (8% of the mean size, and at most 0.18 eV). Harder searches on other potentials found a form over 0.05 eV lower, in the bulk or at the interface, in none of 20 random cases, and on the faces in 4 of 20. None of those tests had a compound wire or SiO2. ", "lab_check": "Too few measurements could be compared to pass or fail our segregation energies at interfaces. Against the only one, a loosely measured enthalpy at Al's interface with Al₂O₃, r²SCAN bound the guest too weakly, by 57% of the measured size.", "clean_interface": {"method": "r²SCAN", "surface_cells_of_wire_and_partner": [12, 10], "angle_between_their_shortest_lattice_vectors_deg": 26.2, "wire_strain_percent": 0, "partner_principal_strains_percent": [-1.9, -4.1], "wire_thickness_A": 13.4, "partner_thickness_A": 8.8, "wire_atoms_in_a_full_layer": 12, "wire_atoms_added_at_the_interface": -2, "wires_outer_layers": [{"atoms": 10, "spacing_from_the_partners_first_layer_A": 2.15}], "pairs_across_the_interface": {"Mo-N": {"shortest_A": 2.19, "within_2.7_A": {"pairs_per_nm2": 11.9, "mean_A": 2.21}}, "Mo-Ti": {"shortest_A": 2.7, "within_3.77_A": {"pairs_per_nm2": 47.5, "mean_A": 2.96}}}, "parted_face": "The faces keep the interface's own arrangement or number of atoms, so they aren't both perfect.", "work_of_adhesion_against_a_perfect_face_J_m2": 2.2, "work_of_parting_one_layer_within_the_wire_J_m2": 5.0, "found_by": "learned potentials' searches over translations and the number of the wire's atoms, with the lowest forms relaxed in r²SCAN. The orientation and termination were chosen, and the interface was kept sharp."}, "in_the_perfect_crystal": [{"form": "in place of Mo", "r²SCAN": {"site_without_the_guest": {"neighbours": "14 Mo at a mean 2.91 Å", "Voronoi_volume_A3": 15.6}, "guest_to_neighbours_A": {"Mo": [2.75, 2.75, 2.75, 2.75, 2.75, 2.75, 2.75, 2.75, 3.15, 3.15, 3.15, 3.15, 3.15, 3.15]}, "guest_Voronoi_volume_A3": 15.9, "largest_move_of_the_host_A": 0.02, "guest_Bader_charge_e": 0.61}}], "at_the_interface": [{"form": "in place of Mo, 1.1 Å from the plane", "such_places_per_nm2": 2.37, "r²SCAN": {"site_without_the_guest": {"neighbours": "1 N at a mean 2.23 Å, 7 Mo at a mean 2.92 Å and 4 Ti at a mean 2.98 Å", "Voronoi_volume_A3": 16.9}, "guest_to_neighbours_A": {"N": [2.22], "Mo": [2.6, 2.88, 2.94, 2.99, 2.99, 3.04, 3.07], "Ti": [2.84, 2.87, 3.14, 3.21]}, "guest_Voronoi_volume_A3": 17.1, "largest_move_of_the_host_A": 0.07, "guest_Bader_charge_e": 0.68, "segregation_energy_eV": -0.03}}, {"form": "in place of Mo, 1.1 Å from the plane (the roomiest site)", "such_places_per_nm2": 2.37, "r²SCAN": {"site_without_the_guest": {"Voronoi_volume_A3": 17.2}, "guest_to_neighbours_A": {"N": [2.21], "Mo": [2.67, 2.82, 2.84, 2.92, 3.0, 3.03, 3.24], "Ti": [2.84, 2.95, 3.11, 3.13]}, "guest_Voronoi_volume_A3": 17.5, "largest_move_of_the_host_A": 0.06, "guest_Bader_charge_e": 0.62, "segregation_energy_eV": 0.04}}, {"form": "in place of Mo, 1.0 Å from the plane", "such_places_per_nm2": 2.37, "r²SCAN": {"site_without_the_guest": {"neighbours": "1 N at a mean 2.22 Å, 7 Mo at a mean 2.87 Å and 4 Ti at a mean 2.95 Å", "Voronoi_volume_A3": 16.0}, "guest_to_neighbours_A": {"N": [2.22], "Mo": [2.58, 2.79, 2.87, 2.88, 2.92, 3.02, 3.14], "Ti": [2.79, 2.86, 3.14, 3.17]}, "guest_Voronoi_volume_A3": 16.4, "largest_move_of_the_host_A": 0.09, "guest_Bader_charge_e": 0.66, "segregation_energy_eV": 0.05}}, {"form": "in place of Mo, 3.2 Å from the plane", "such_places_per_nm2": 2.37, "r²SCAN": {"site_without_the_guest": {"neighbours": "12 Mo at a mean 2.88 Å", "Voronoi_volume_A3": 16.6}, "guest_to_neighbours_A": {"Mo": [2.67, 2.74, 2.77, 2.77, 2.79, 2.81, 2.81, 2.87, 3.16, 3.21, 3.21, 3.26]}, "guest_Voronoi_volume_A3": 17.4, "largest_move_of_the_host_A": 0.12, "guest_Bader_charge_e": 0.66, "segregation_energy_eV": 0.09}}, {"form": "in place of Mo, 1.1 Å from the plane", "such_places_per_nm2": 2.37, "r²SCAN": {"site_without_the_guest": {"neighbours": "1 N at a mean 2.19 Å, 7 Mo at a mean 2.89 Å and 4 Ti at a mean 2.94 Å", "Voronoi_volume_A3": 16.6}, "guest_to_neighbours_A": {"N": [2.2], "Mo": [2.69, 2.8, 2.85, 2.88, 2.94, 2.94, 3.26], "Ti": [2.78, 2.94, 3.05, 3.16]}, "guest_Voronoi_volume_A3": 17.2, "largest_move_of_the_host_A": 0.08, "guest_Bader_charge_e": 0.6, "segregation_energy_eV": 0.11}}, {"form": "in place of Mo, 1.0 Å from the plane", "such_places_per_nm2": 2.37, "r²SCAN": {"site_without_the_guest": {"neighbours": "1 N at a mean 2.20 Å, 6 Mo at a mean 2.77 Å and 4 Ti at a mean 2.95 Å", "Voronoi_volume_A3": 15.9}, "guest_to_neighbours_A": {"N": [2.19], "Mo": [2.62, 2.75, 2.76, 2.83, 2.84, 3.01], "Ti": [2.8, 2.87, 3.07, 3.16]}, "guest_Voronoi_volume_A3": 16.3, "largest_move_of_the_host_A": 0.08, "guest_Bader_charge_e": 0.62, "segregation_energy_eV": 0.13}}, {"form": "in place of Mo, 3.3 Å from the plane (the tightest site)", "such_places_per_nm2": 2.37, "r²SCAN": {"site_without_the_guest": {"neighbours": "12 Mo at a mean 2.86 Å", "Voronoi_volume_A3": 15.7}, "guest_to_neighbours_A": {"Mo": [2.58, 2.68, 2.73, 2.74, 2.77, 2.78, 2.8, 2.86, 3.14, 3.14, 3.15, 3.18]}, "guest_Voronoi_volume_A3": 16.2, "largest_move_of_the_host_A": 0.07, "guest_Bader_charge_e": 0.52, "segregation_energy_eV": 0.28}}], "lowest_form": {"segregation_energy_eV": {"r²SCAN": -0.03, "PBEsol": -0.09, "RPBE": -0.05}, "agreement": "In PBEsol the interface binds the guest. In r²SCAN and RPBE the value is within 0.05 eV of zero. They span 0.06 eV, or 67% of the largest."}, "cohesion": {"method": "The cell is parted between its two materials by 13 Å of vacuum, with a dipole correction, and relaxed. The change in the work of separation is the guest's energy on the faces less that in its lowest form at the interface (Rice and Wang's measure), so a positive one strengthens it and a negative one embrittles it. This is ideal brittle parting, with no plasticity, and it matters only as far as the guest gathers there. r²SCAN relaxed 11 of the potential's forms on the faces. Some places that would also draw an added Mo atom out of the perfect crystal aren't counted for an added guest. The two materials stay joined at the cell's second interface.", "lab_check": "This sort missed its lab check, of the sign of a guest's effect on adhesion. With the guest in the lowest form that counted on either face, r²SCAN (in some cases r²SCAN+rVV10) had the right sign in 12 of 13 cases where it lowers a measured adhesion, and in 6 of 11 where it raises one (3 of 11 before we found values on oxides' faces unsound, and stopped counting them). With the guest kept on the wire's face those were 9 of 13 and 9 of 11. Most of the measurements are loose, and a bare face can be far more reactive than a real one.", "doubts": ["Some of these results are doubtful; see the notes after them."], "with_the_guest_on_the_face_of_the_wire": {"form": "in place of Mo, 2.1 Å beneath the outermost plane of the face of Mo", "r²SCAN": {"site_without_the_guest": {"neighbours": "12 Mo at a mean 2.94 Å", "Voronoi_volume_A3": 19.2}, "guest_to_neighbours_A": {"Mo": [2.73, 2.74, 2.74, 2.78, 2.87, 2.87, 3.05, 3.14, 3.17, 3.17, 3.25, 3.28, 3.41]}, "guest_Voronoi_volume_A3": 20.1, "largest_move_of_the_host_A": 0.07, "guest_Bader_charge_e": 0.62, "change_in_work_function_eV": 0.0, "segregation_energy_eV": -0.02}, "change_in_work_of_separation_eV_per_guest": {"r²SCAN": 0.01, "PBEsol": 0.05, "RPBE": 0.04}, "at_this_coverage": {"r²SCAN": {"J_m2": 0.0, "percent_of_the_clean_work": 0.1}}, "agreement": "In r²SCAN, PBEsol and RPBE the value is within 0.05 eV of zero."}, "with_the_guest_on_the_face_of_the_other_material": {"form": "added, 1.8 Å beyond the outermost plane of the face of TiN", "r²SCAN": {"guest_to_neighbours_A": {"N": [1.94]}, "largest_move_of_the_host_A": 0.14, "guest_Bader_charge_e": 0.07, "change_in_work_function_eV": -0.09, "segregation_energy_eV": 5.05}, "change_in_work_of_separation_eV_per_guest": {"r²SCAN": 5.07, "PBEsol": 5.31, "RPBE": 4.99}, "at_this_coverage": {"r²SCAN": {"J_m2": 0.96, "percent_of_the_clean_work": 32.5}}, "agreement": "The methods agree on the sign. In r²SCAN, PBEsol and RPBE it raises the work of this parting, which isn't the easiest. They span 0.32 eV, or 6% of the largest."}, "notes_on_the_results": {"doubts": ["So its faces are metastable, and the value of a guest that disturbs them is unsure by up to about 1.6 eV."]}}, "structure": {"about": "The lowest form at the interface, relaxed in r²SCAN, in Å, from the guest outwards. The interface is normal to z.", "cell": [[8.186, 0.0, 0.0], [1.819, 10.29, 0.0], [0.0, 0.0, 22.202]], "atoms": "Ta 0.00 0.00 0.00; N 0.19 0.32 2.19; Mo 0.62 1.17 -2.24; Ti 0.24 -1.73 2.25; Ti -1.85 0.31 2.17; Mo -1.20 -1.42 -2.20; Mo -2.03 -2.12 0.10; Mo -1.62 2.51 -0.02; Mo 1.95 2.27 -0.02; Mo 1.45 -1.47 -2.23; Mo 2.59 -1.64 0.09; Ti 2.26 0.34 2.16; Ti 0.16 2.40 2.12; Mo -2.14 1.12 -2.21; N -1.81 -1.75 2.28; Mo 0.55 -3.39 0.10; Mo -3.55 0.35 0.03; N 2.31 -1.70 2.27; N -1.87 2.40 2.18; N 2.19 2.39 2.18; Mo 3.31 1.07 -2.13; Mo -0.30 3.68 -2.19; Ti 0.20 0.34 4.29; N 0.30 -3.76 2.27; Mo -0.31 -0.17 -4.43; N -3.87 0.35 2.20; Mo -0.32 -4.06 -2.19; N 0.25 -1.72 4.37; N -1.84 0.34 4.33; Ti -1.75 -3.79 2.21; Mo -3.95 -1.48 -2.16; Ti -3.84 -1.74 2.22; Mo 0.35 4.83 0.01; N 2.25 0.34 4.30; N 0.16 2.39 4.29; Mo 2.45 3.70 -2.20; Ti 2.34 -3.77 2.22; N 0.12 4.46 2.20; Ti -1.81 -1.73 4.37; Mo 2.44 -0.17 -4.42; Mo 2.44 -4.00 -2.16; Mo -1.22 2.41 -4.41; Ti 2.30 -1.71 4.35; Mo 0.62 -2.74 -4.42; Mo 1.52 2.41 -4.40; Mo -3.00 3.75 -2.14; Ti -1.88 2.40 4.29; Ti 4.25 2.39 2.06; Ti -1.93 4.45 2.14; Mo -3.04 -0.17 -4.39; Ti 2.20 2.39 4.28; Ti 2.16 4.47 2.14; Mo -2.96 -4.01 -2.21; Mo -2.13 -2.74 -4.41; Mo -4.12 -3.87 0.08; Ti 0.30 -3.78 4.37; Ti -3.89 0.35 4.31; N -3.81 -3.80 2.26; Mo 3.89 4.43 0.04; N -1.75 -3.78 4.36; N -3.84 -1.72 4.37; Mo 3.34 -2.74 -4.39; Ti 0.12 4.45 4.31; N 2.34 -3.78 4.37; N 4.25 2.39 4.25; N -1.93 4.45 4.29; N 4.19 4.44 2.21; N 0.20 0.34 6.50; N 2.16 4.45 4.32; Mo 4.25 2.41 -4.42; Mo 0.62 4.98 -4.42; Mo 0.62 1.12 -6.62; Ti 0.24 -1.71 6.52; Ti -1.83 0.35 6.52; Ti 2.24 0.35 6.47; Mo -1.21 -1.45 -6.63; Ti -3.81 -3.79 4.36; Ti 0.16 2.40 6.49; Mo 1.53 -1.46 -6.63; Mo -2.13 4.98 -4.41; N -1.80 -1.72 6.54; Mo -2.14 1.12 -6.64; N 2.29 -1.72 6.51; N -1.89 2.40 6.45; N 2.20 2.40 6.45; Mo 3.34 4.98 -4.39; Ti 4.20 4.44 4.31; Mo 3.34 1.12 -6.63; N -3.89 0.34 6.46; N 0.29 -3.78 6.54; Mo -0.31 3.69 -6.62; Ti -1.75 -3.79 6.52; Mo -0.30 -4.03 -6.62; Ti -3.84 -1.71 6.54; Mo -3.94 -1.45 -6.63; N 0.11 4.45 6.49; Ti 2.33 -3.78 6.54; Mo 2.45 3.69 -6.64; Ti -1.92 4.44 6.47; Ti 4.25 2.40 6.45; Mo 2.44 -4.03 -6.64; Ti 2.15 4.44 6.52; Mo -3.04 3.69 -6.64; Mo -3.04 -4.03 -6.63; N -3.80 -3.78 6.51; Ti 0.17 0.29 8.73; N 2.25 0.34 8.52; Mo -0.31 -0.15 -8.82; N -1.87 0.39 8.68; N 0.25 -1.71 8.72; N 4.20 4.45 6.46; N 0.15 2.40 8.64; Ti -1.84 -1.75 8.69; Ti 2.32 -1.69 8.63; Ti -1.86 2.46 8.64; Ti 2.17 2.34 8.64; Mo -1.22 2.36 -8.83; Mo 2.46 -0.17 -8.89; Mo 0.64 -2.75 -8.84; Mo 1.53 2.44 -8.83; Mo -3.03 -0.20 -8.88; Ti -3.88 0.39 8.59; Ti 0.33 -3.75 8.69; Mo -2.15 -2.74 -8.84; N -1.76 -3.78 8.72; N -3.86 -1.69 8.72; N 4.25 2.40 8.46; N 2.35 -3.81 8.72; N -1.94 4.45 8.52; Ti 0.14 4.51 8.73; Mo 3.34 -2.75 -8.90; N 2.18 4.40 8.68; Mo 0.62 4.95 -8.82; Mo 4.25 2.40 -8.92; Ti -3.83 -3.80 8.63; Mo -2.15 4.98 -8.89; Ti 4.19 4.40 8.59; Mo 3.33 5.00 -8.88; Mo 0.66 1.19 -10.97; Mo -1.14 -1.45 -10.92; Mo 1.45 -1.45 -10.99; Mo -2.14 1.00 11.03; Mo -0.35 3.61 -10.97; Mo 3.31 1.12 -11.01; Mo -0.36 -4.05 -10.92; Mo -3.93 -1.52 10.92; Mo 2.42 -3.97 10.92; Mo 2.45 3.80 11.03; Mo -3.00 3.68 -11.01; Mo -2.96 -4.04 -10.99"}, "run_times": ["relaxations with the learned potential PET-MAD, which propose the guest's sites, 3 runs (128 to 150 atoms): 228 to 264 s each on 16 vCPUs (AMD EPYC, Intel Xeon).", "r²SCAN relaxation, 13 runs (128 to 150 atoms): 151 to 1,355 s each on 8 vCPUs (AMD EPYC, Intel Xeon).", "r²SCAN single point, with a search for lower electronic states, in the DFT code, 3 runs (128 to 150 atoms): 35 to 75 s each on one H200.", "PBEsol stresses of the perfect crystal, for its lattice, in the DFT code (1 atoms): 5 s on 16 vCPUs (AMD EPYC).", "PBEsol single point, with a search for lower electronic states, in the DFT code, 3 runs (128 to 150 atoms): 24 to 35 s each on one H200.", "PBEsol single point, with a search for lower electronic states, in the DFT code (128 atoms): 269 s on 16 vCPUs (AMD EPYC).", "RPBE stresses of the perfect crystal, for its lattice, in the DFT code (1 atoms): 4 s on 16 vCPUs (AMD EPYC).", "RPBE single point, with a search for lower electronic states, in the DFT code, 3 runs (128 to 150 atoms): 17 to 41 s each on one H200.", "RPBE single point, with a search for lower electronic states, in the DFT code (128 atoms): 164 s on 16 vCPUs (AMD EPYC).", "r²SCAN single point, with a search for lower electronic states, in the DFT code, 8 runs (150 atoms): 787 to 2,271 s each on 16 vCPUs (AMD EPYC, Intel Xeon).", "PBEsol single point, with a search for lower electronic states, in the DFT code, 4 runs (150 to 151 atoms): 28 to 37 s each on one H100.", "RPBE single point, with a search for lower electronic states, in the DFT code, 4 runs (150 to 151 atoms): 26 to 51 s each on one H100.", "r²SCAN relaxation (150 atoms): 21 s on one H200.", "r²SCAN relaxation, 15 runs (150 to 151 atoms): 18 to 36 s each on one H100.", "r²SCAN single point, with a search for lower electronic states, in the DFT code, 3 runs (150 to 151 atoms): 78 to 180 s each on one H100."]}